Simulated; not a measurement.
{"formula": "RhBi2", "space_group": "C2/m", "property": "one free layer's structure and bands, and the energy to peel it off the crystal", "method": {"name": "r²SCAN+rVV10", "program": "dft", "known_error": "In our tests its exfoliation energies lay within the wide scatter of measurements for three crystals and 35% under the one measurement for a fourth, and of gapless layers only graphene has been compared, whose work function it put 0.3 eV too low."}, "notes": ["The layer's values leave out spin–orbit coupling.", "The layer was relaxed with about 14 Å of vacuum between its images, keeping its symmetry, and wasn't tested for distortions or unstable vibrations. Its cell is converged to about 0.3% by its stress, with any steps made between relaxations in fixed cells.", "The space group and the ground state are the bulk crystal's, as are the sizes of the errors in the later notes, though their warnings about the method hold for the layer too."], "caution": "Some of these results are doubtful; see the notes after them.", "structure": {"free_layer": {"layer_group_in_its_standard_setting": "p2_1/m11", "cell": {"a": 4.2, "b": 5.758, "gamma": 90.0}, "columns": ["element", "x", "y", "height_Å"], "atoms": [["Rh", 0.25, 0.8351, -0.199], ["Rh", 0.75, 0.1649, 0.199], ["Bi", 0.75, 0.8767, -1.916], ["Bi", 0.25, 0.373, -1.189], ["Bi", 0.75, 0.627, 1.189], ["Bi", 0.25, 0.1233, 1.916]], "relaxed_in": "r²SCAN+rVV10"}, "bulk_crystal": {"cell": {"a": 12.789, "b": 4.2, "c": 5.758, "beta": 104.36}, "sites": [["Rh", "4i", 0.2311, 0, 0.3251], ["Bi", "4i", 0.1567, 0, 0.8227], ["Bi", "4i", 0.4105, 0, 0.6997]], "relaxed_in": "r²SCAN+rVV10", "starting_structure": "a calculated one from the Alexandria database"}}, "values": {"exfoliation_energy_meV_per_Å2": 43.9, "exfoliation_energy_meV_per_atom": 177, "layer_band_gap_eV": 0.0, "layer_states_at_fermi_level_per_eV_per_atom": 0.47, "layer_work_function_eV": 3.82, "layer_magnetic_order": "none", "layer_thickness_between_outermost_nuclei_Å": 3.83, "layer_strain_when_freed_percent": 0.0, "layer_spacing_in_the_crystal_Å": 6.19, "shortest_contact_between_layers_Å": 3.63}, "ground_state": {"method": "r²SCAN+rVV10", "program": "dft", "energy_above_hull_meV_per_atom": 56, "magnetic_order": "none"}, "notes_on_the_results": {"notes": ["The shortest contact between the crystal's layers is Bi–Bi, which may be partly a chemical bond, unlike those in the van der Waals crystals of our tests.", "The remaining notes are on the crystal's structure and ground state.", "The crystal lies 56 meV per atom above another structure of this formula, a measured one (COD 1540264) in space group P2_1/c."]}, "run_times": {"this_property": ["r²SCAN+rVV10 single point, 12 runs (6 atoms): from 9 s (130 k-points, spin-polarised, cell with vacuum) to 64 s (1,430 k-points) on 16 vCPUs, summing to 5.3 min.", "r²SCAN+rVV10 single point, 2 runs (6 atoms, 130 k-points, cell with vacuum): 12 s each on 4 vCPUs (AMD EPYC).", "r²SCAN+rVV10 relaxation in a fixed cell, 3 runs (6 atoms, 130 k-points, cell with vacuum): from 9 s to 15 s (both of those: 5 steps) on 16 vCPUs, summing to 39 s.", "r²SCAN+rVV10 single point with band energies (6 atoms, 130 k-points, bands at 169 k-points, cell with vacuum): 11 s on 16 vCPUs (AMD EPYC).", "Together these used 99 vCPU-minutes."]}}